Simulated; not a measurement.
{"series": "Ions by the loss of Cl from SnMeₙCl, in the gas", "what_changes": "the number of Me ligands, n", "about": "These values are gathered from the members' own records, and the series may have further members that aren't given here. A pair of members is compared in the methods that have both. The methods disagree on it if two put it in opposite orders, each by more than any stated margin, and it's otherwise too close to tell if one is within that margin. Signs are counted likewise. A percentage is null where the mean size is within the margin. Agreement between methods doesn't show that they're right.", "quantities": [{"quantity": "the threshold at 0 K of dissociative attachment, with the electron on what is lost, in eV", "methods_and_checks": ["A threshold is the least energy that an electron has to bring for the parts at rest, with no barrier or resonance calculated, and a negative one means that the step gives out energy. Single points in PySCF, in a triple-zeta basis with diffuse functions (quadruple zeta for CCSD(T)), on ωB97X-D3(BJ) structures, with a shared spin–orbit shift and, unless the value is vertical, zero-point energy. A member may never have been made. Each ion has the lowest form that any start reached. Other isomers weren't searched for, and may lie lower. Thresholds of attachment aren't checked against measurements."], "members": [{"member": "e⁻ + SnCl → Sn + Cl⁻", "note": "One determinant may give only part of the spin–orbit lowering of the free Sn, so thresholds that produce it may be too high.", "ωB97M-V": 0.3, "PBE0-D3(BJ)": 0.37, "r²SCAN-D4": 0.39, "B2GP-PLYP-D3(BJ)": 0.35, "CCSD(T)": 0.28}, {"member": "e⁻ + SnMeCl → SnMe + Cl⁻", "ωB97M-V": 0.41, "PBE0-D3(BJ)": 0.46, "r²SCAN-D4": 0.45, "B2GP-PLYP-D3(BJ)": 0.46, "CCSD(T)": 0.44}, {"member": "e⁻ + SnMe3Cl → SnMe3 + Cl⁻", "ωB97M-V": 0.7, "PBE0-D3(BJ)": 0.71, "r²SCAN-D4": 0.65, "B2GP-PLYP-D3(BJ)": 0.73, "CCSD(T)": 0.75}], "agreement": {"margin": 0.05, "all methods": {"on_each_member's_sign": {"agree": 3, "disagree": 0}, "on_each_pair's_order": {"agree": 3, "disagree": 0}}, "PBE0-D3(BJ) against ωB97M-V": {"on_each_member's_sign": {"agree": 3, "disagree": 0}, "on_each_pair's_order": {"agree": 3, "disagree": 0}, "mean_difference": 0.0433, "mean_absolute_difference_as_percent_of_the_mean_size": 9.2, "mean_absolute_difference_in_changes_between_members_as_percent_of_their_mean_size": 15.0}, "r²SCAN-D4 against ωB97M-V": {"on_each_member's_sign": {"agree": 3, "disagree": 0}, "on_each_pair's_order": {"agree": 3, "disagree": 0}, "mean_difference": 0.0267, "mean_absolute_difference_as_percent_of_the_mean_size": 12.8, "mean_absolute_difference_in_changes_between_members_as_percent_of_their_mean_size": 35.0}, "B2GP-PLYP-D3(BJ) against ωB97M-V": {"on_each_member's_sign": {"agree": 3, "disagree": 0}, "on_each_pair's_order": {"agree": 3, "disagree": 0}, "mean_difference": 0.0433, "mean_absolute_difference_as_percent_of_the_mean_size": 9.2, "mean_absolute_difference_in_changes_between_members_as_percent_of_their_mean_size": 5.0}, "CCSD(T) against ωB97M-V": {"on_each_member's_sign": {"agree": 3, "disagree": 0}, "on_each_pair's_order": {"agree": 3, "disagree": 0}, "mean_difference": 0.02, "mean_absolute_difference_as_percent_of_the_mean_size": 7.1, "mean_absolute_difference_in_changes_between_members_as_percent_of_their_mean_size": 17.5}}}, {"quantity": "the threshold at 0 K of dissociative ionisation, in eV", "methods_and_checks": ["A threshold is the least energy that an electron has to bring for the parts at rest, with no barrier or resonance calculated, and a negative one means that the step gives out energy. Single points in PySCF, in a triple-zeta basis with diffuse functions (quadruple zeta for CCSD(T)), on ωB97X-D3(BJ) structures, with a shared spin–orbit shift and, unless the value is vertical, zero-point energy. A member may never have been made. Each ion has the lowest form that any start reached. Other isomers weren't searched for, and may lie lower. The check that follows covers only the members that are marked as within it. On 16 measured thresholds of dissociative ionisation (of halomethanes, three hydrides and three carbonyls), ωB97M-V is off by a mean of 0.25 eV (2.1%), which passes the limit of 3% that was set beforehand, as do its trends."], "members": [{"member": "e⁻ + SnCl → Sn⁺ + Cl + 2 e⁻", "ωB97M-V": 10.92, "PBE0-D3(BJ)": 11.04, "r²SCAN-D4": 11.21, "B2GP-PLYP-D3(BJ)": 10.92, "CCSD(T)": 10.94}, {"member": "e⁻ + SnMeCl → SnMe⁺ + Cl + 2 e⁻", "ωB97M-V": 10.72, "PBE0-D3(BJ)": 10.76, "r²SCAN-D4": 10.9, "B2GP-PLYP-D3(BJ)": 10.7, "CCSD(T)": 10.74}, {"member": "e⁻ + SnMe3Cl → SnMe3⁺ + Cl + 2 e⁻", "ωB97M-V": 10.59, "PBE0-D3(BJ)": 10.52, "r²SCAN-D4": 10.62, "B2GP-PLYP-D3(BJ)": 10.53, "CCSD(T)": 10.63}], "agreement": {"margin": 0.05, "all methods": {"on_each_member's_sign": {"agree": 3, "disagree": 0}, "on_each_pair's_order": {"agree": 3, "disagree": 0}}, "PBE0-D3(BJ) against ωB97M-V": {"on_each_member's_sign": {"agree": 3, "disagree": 0}, "on_each_pair's_order": {"agree": 3, "disagree": 0}, "mean_difference": 0.03, "mean_absolute_difference_as_percent_of_the_mean_size": 0.7, "mean_absolute_difference_in_changes_between_members_as_percent_of_their_mean_size": 57.6}, "r²SCAN-D4 against ωB97M-V": {"on_each_member's_sign": {"agree": 3, "disagree": 0}, "on_each_pair's_order": {"agree": 3, "disagree": 0}, "mean_difference": 0.167, "mean_absolute_difference_as_percent_of_the_mean_size": 1.6, "mean_absolute_difference_in_changes_between_members_as_percent_of_their_mean_size": 78.8}, "B2GP-PLYP-D3(BJ) against ωB97M-V": {"on_each_member's_sign": {"agree": 3, "disagree": 0}, "on_each_pair's_order": {"agree": 3, "disagree": 0}, "mean_difference": -0.0267, "mean_absolute_difference_as_percent_of_the_mean_size": 0.2, "mean_absolute_difference_in_changes_between_members_as_percent_of_their_mean_size": 18.2}, "CCSD(T) against ωB97M-V": {"on_each_member's_sign": {"agree": 3, "disagree": 0}, "on_each_pair's_order": {"agree": 3, "disagree": 0}, "mean_difference": 0.0267, "mean_absolute_difference_as_percent_of_the_mean_size": 0.2, "mean_absolute_difference_in_changes_between_members_as_percent_of_their_mean_size": 6.1}}}, {"quantity": "the threshold at 0 K of dissociative attachment, with the electron on what remains, in eV", "methods_and_checks": ["A threshold is the least energy that an electron has to bring for the parts at rest, with no barrier or resonance calculated, and a negative one means that the step gives out energy. Single points in PySCF, in a triple-zeta basis with diffuse functions (quadruple zeta for CCSD(T)), on ωB97X-D3(BJ) structures, with a shared spin–orbit shift and, unless the value is vertical, zero-point energy. A member may never have been made. Each ion has the lowest form that any start reached. Other isomers weren't searched for, and may lie lower. Thresholds of attachment aren't checked against measurements."], "members": [{"member": "e⁻ + SnCl → Sn⁻ + Cl", "ωB97M-V": 2.77, "PBE0-D3(BJ)": 2.64, "r²SCAN-D4": 2.6, "B2GP-PLYP-D3(BJ)": 2.73, "CCSD(T)": 2.57}, {"member": "e⁻ + SnMeCl → SnMe⁻ + Cl", "ωB97M-V": 3.17, "PBE0-D3(BJ)": 3.04, "r²SCAN-D4": 2.98, "B2GP-PLYP-D3(BJ)": 3.13, "CCSD(T)": 3.04}, {"member": "e⁻ + SnMe3Cl → SnMe3⁻ + Cl", "ωB97M-V": 2.73, "PBE0-D3(BJ)": 2.76, "r²SCAN-D4": 2.71, "B2GP-PLYP-D3(BJ)": 2.68, "CCSD(T)": 2.64}], "agreement": {"margin": 0.05, "all methods": {"on_each_member's_sign": {"agree": 3, "disagree": 0}, "on_each_pair's_order": {"agree": 2, "disagree": 0, "too_close_to_tell": 1}}, "PBE0-D3(BJ) against ωB97M-V": {"on_each_member's_sign": {"agree": 3, "disagree": 0}, "on_each_pair's_order": {"agree": 2, "disagree": 0, "too_close_to_tell": 1}, "mean_difference": -0.0767, "mean_absolute_difference_as_percent_of_the_mean_size": 3.3, "mean_absolute_difference_in_changes_between_members_as_percent_of_their_mean_size": 36.4}, "r²SCAN-D4 against ωB97M-V": {"on_each_member's_sign": {"agree": 3, "disagree": 0}, "on_each_pair's_order": {"agree": 2, "disagree": 0, "too_close_to_tell": 1}, "mean_difference": -0.127, "mean_absolute_difference_as_percent_of_the_mean_size": 4.4, "mean_absolute_difference_in_changes_between_members_as_percent_of_their_mean_size": 38.6}, "B2GP-PLYP-D3(BJ) against ωB97M-V": {"on_each_member's_sign": {"agree": 3, "disagree": 0}, "on_each_pair's_order": {"agree": 2, "disagree": 0, "too_close_to_tell": 1}, "mean_difference": -0.0433, "mean_absolute_difference_as_percent_of_the_mean_size": 1.5, "mean_absolute_difference_in_changes_between_members_as_percent_of_their_mean_size": 2.3}, "CCSD(T) against ωB97M-V": {"on_each_member's_sign": {"agree": 3, "disagree": 0}, "on_each_pair's_order": {"agree": 2, "disagree": 0, "too_close_to_tell": 1}, "mean_difference": -0.14, "mean_absolute_difference_as_percent_of_the_mean_size": 4.8, "mean_absolute_difference_in_changes_between_members_as_percent_of_their_mean_size": 25.0}}}]}